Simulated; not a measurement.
{"title": "First ligand exchange, on hydroxylated monoclinic ZrO₂(-111), with 2.3 terminal OH, 2.3 bridging OH and 2.3 H₂O per nm²: Si₂Cl₆ binds at O–H and loses Cl as HCl", "sort": "first ligand exchange", "process": "Steps of this sort occur in a precursor's half-cycle of atomic layer deposition. These molecules and this surface are one of many combinations that were calculated for comparison, and need not be a working process.", "equation": "O–H* + Si₂Cl₆ → O–Si(SiCl₃)Cl₂* + HCl", "notation": "A star marks what is bound to the surface. SiCl₃ is trichlorosilyl.", "surface": "hydroxylated monoclinic ZrO₂(-111), with 2.3 terminal OH, 2.3 bridging OH and 2.3 H₂O per nm²", "molecules": ["Si₂Cl₆, hexachlorodisilane (HCDS)", "HCl, hydrogen chloride"], "series": [{"series": "on several surfaces: Si₂Cl₆ binds at X–H and loses Cl as HCl", "what_changes": "the surface", "here": "hydroxylated monoclinic ZrO₂(-111), with 2.3 terminal OH, 2.3 bridging OH and 2.3 H₂O per nm²"}, {"series": "on hydroxylated monoclinic ZrO₂(-111), with 2.3 terminal OH, 2.3 bridging OH and 2.3 H₂O per nm²: a precursor of Si binds at O–H and loses Cl as HCl", "what_changes": "the rest of the precursor", "here": "Si₂Cl₆"}], "method": {"slab": "The slab was cut from the bulk crystal, with 3 trilayers, of which the lowest is held. Water was partly split on it, at places that were sought with the learned potential PET-MAD and ranked in r²SCAN+rVV10. Its back has the same ending, which is held too. The cell has r²SCAN+rVV10's own lattice constants. For this record DFT relaxed all but the 54 held atoms of the slab's 144 (Zr₃₆H₂₄O₈₄), in a periodic cell of 11.97 by 12.18 Å at 114° (1.33 nm²) that is 30 Å high. Any DFT that went into making the slab beforehand, as for its lattice constants, was done in our DFT code, another plane-wave PAW code.", "dft": "Plane-wave PAW DFT in VASP 6.6.1, with a cutoff of 500 eV, the Γ point alone, Gaussian smearing of 0.01 eV and a dipole correction. Each gas is one molecule in a box, at the same cutoff. The PAW datasets are VASP's Cl_h, H_GW, O_GW_new, Si and Zr_sv_GW, whose projectors are applied in real space on slabs. Structures were converged on r²SCAN+rVV10's own forces, to 0.03 eV/Å unless a doubt says otherwise, by our optimiser, in which a learned potential only chooses the next point. Each energy is then a single point from a fresh start, with its total moment held at a whole number. Where a closed shell on a slab had orbitals that polarise easily, or a narrow gap, a start with opposed moments was tried too, and a triplet if that won, if the gap was narrow or, in r²SCAN+rVV10, if one atom had filled and empty levels close together. A molecule with a small gap was tried at other total moments. Other methods began from r²SCAN+rVV10's moments, and on a slab kept an open shell's total. The lowest state is given, and that search can miss a lower one. The values in HSE06-D3(BJ), rev-vdW-DF2 and RPBE are such single points on r²SCAN+rVV10's structures, and not those methods' own minima or saddles. RPBE has no dispersion term, so can put a state that dispersion binds, as it does a large adsorbed molecule, far too high. Short launches in RPBE start each run, seed its spins, and print the charges of r²SCAN+rVV10's orbitals, which they then hold still. Their energies and forces, of which VASP can warn, aren't used.", "search": "Paths were searched with the potential PET-MAD (PET-MAD-S 1.6, learned from r²SCAN without spin), with D3(BJ) added. From 20 choices of reacting atoms it relaxed 224 poses with the bonds half made, tried to climb from 33 of them to saddles, and drove the bonds from 20 other starts, and found 10 paths, repeats included. The choices were of these sorts: at an OH₂ bonded to one Zr, with that group's own hydrogen; at an OH bonded to one Zr, with that group's own hydrogen; at an OH bonded to two Zr, with that group's own hydrogen; at an OH₂ bonded to one Zr, with the proton of a neighbour, an OH bonded to one Zr; at an OH bonded to two Zr, with the proton of a neighbour, an OH bonded to one Zr; at an OH bonded to one Zr, with the proton of a neighbour, an OH₂ bonded to one Zr; at an OH bonded to one Zr, with the proton of a neighbour, an OH bonded to two Zr. A second learned potential made 173 further searches for saddles and relaxed 200 poses of the adsorbed gas. 5 of the lowest paths were then tried in DFT. The record gives one that runs downhill from the gas if there is one, and otherwise the lowest, preferring those without side reactions. Each saddle has a negative curvature in DFT, and was followed down on both sides. A lower path, or another reaction altogether, may exist. Any barrier between the gas and the path's start wasn't searched for in DFT.", "zero_point_terms": "They are harmonic, from the vibrations of 12 atoms at and around the reacting bonds, with all the others held. Each is for r²SCAN+rVV10's own states, and needn't suit a method whose value is between others. DFT's are from central differences of 0.03 Å, which soften the turning of an X–H, so that a free H₂'s or HF's reads up to about 200i cm⁻¹. "}, "known_errors": ["This sort of step missed our check against measurements. Against 4 measured apparent activation energies, of silanes with silica's OH and of water with Al–CH₃, with zero-point terms added, r²SCAN+rVV10 was off by 0.27 eV on average (31% of their mean size), and too low in 2. On the same structures the error was 0.26 eV (30%) in HSE06-D3(BJ), 0.28 eV (33%) in rev-vdW-DF2, 0.48 eV (56%) in RPBE. Of 5 differences over 0.3 eV between those cases, r²SCAN+rVV10 had the right sign in 3, and was off by 0.45 eV (55%) on average. One reference was measured in supercritical CO₂, and one is our slope through two measured rates. No barrier of a metal precursor, or on a nitride, was checked. As a rough test of energies, one molecule's ligand exchanges in r²SCAN+rVV10 released this share of a whole cycle's measured heat, which includes the film's condensation: 72% for Al₂O₃. These checks, and any counts of repeated searches, are from calculations in our DFT code, another code. On our DFT code's structures for 81 cases, VASP's barriers and energies differed from that code's by a mean 0.016 eV in r²SCAN+rVV10 (1.4% of their mean size), by 0.009 eV or less in HSE06-D3(BJ) and RPBE (under 1%), and by 0.031 eV in rev-vdW-DF2 (3%). In the 38 quickest of 64 cases that were repeated whole, r²SCAN+rVV10's values differed by a median 0.013 eV (1%). But three of those searches ended with another path or site, and had values up to fourfold, or 1.5 eV, apart.", "In 97 random steps of this kind, searched with one potential, a second search with twice the tries found a path more than 0.1 eV lower, or one with no barrier, in 16, where barriers averaged 0.9 eV. Three slower ones hadn't ended, and neither search can find a mechanism that wasn't among its routes.", "In our DFT code, a finer k-mesh moved barriers and reaction energies by under 0.01 eV on average (under 1%), and by 0.17 eV at most.", "Energies are electronic ones, extrapolated to no smearing, with no zero-point, thermal or entropy terms and no spin–orbit coupling. They hold for this slab and coverage, and the slab's size wasn't varied for this case."], "doubts": ["Some of these results are doubtful; see the notes after them."], "reacting_bonds": {"site_and_mechanism": "at an OH₂ bonded to one Zr, with that group's own hydrogen", "bonds_to_form": ["H141–Cl150", "Si145–O135"], "bonds_to_break": ["O135–H141", "Si145–Cl150"]}, "outcome": "One saddle was found on the path. The path's largest rise is from the path's start to the products apart.", "values": [{"quantity": "barrier, for a later part of the step", "definition": "The energy of the saddle less that of the path's start.", "eV": {"r²SCAN+rVV10": 0.33, "HSE06-D3(BJ)": 0.37, "rev-vdW-DF2": 0.28, "RPBE": 0.38}}, {"quantity": "saddle's energy from the gas, for a later part of the step", "definition": "The energy of the saddle less that of the reactants apart. It's negative where the saddle lies below the gas's level.", "eV": {"r²SCAN+rVV10": -1.29, "HSE06-D3(BJ)": -1.44, "rev-vdW-DF2": -1.07, "RPBE": 0.39}}, {"quantity": "reverse barrier, for a part of the step", "definition": "The energy of the saddle less that of the path's end.", "eV": {"r²SCAN+rVV10": 0.04, "HSE06-D3(BJ)": 0.07, "rev-vdW-DF2": 0.05, "RPBE": 0.14}}, {"quantity": "largest rise", "definition": "Each method's own largest rise from one state to a later one, between the reactants and the products, among the states that it calculated. In r²SCAN+rVV10 it's from the path's start to the products apart.", "eV": {"r²SCAN+rVV10": 0.86, "HSE06-D3(BJ)": 0.85, "rev-vdW-DF2": 0.72, "RPBE": 0.39}}, {"quantity": "adsorption energy", "definition": "The energy of the adsorbed complex less that of the reactants apart. It's negative where the gas binds, before it reacts. Only places near the reacting sites were searched.", "eV": {"HSE06-D3(BJ)": -0.83, "rev-vdW-DF2": -0.56, "RPBE": 0.36}}, {"quantity": "reaction energy", "definition": "The energy of the products apart less that of the reactants apart. It's negative where the step releases energy. The surface after was relaxed from this path's end, and may not be in its lowest form.", "eV": {"r²SCAN+rVV10": -0.76, "HSE06-D3(BJ)": -0.96, "rev-vdW-DF2": -0.63, "RPBE": 0.2}}, {"quantity": "reaction energy to the lowest product found", "definition": "The same equation's energy, to the lowest product of a separate search over sites and conformers, which a learned potential proposed and DFT relaxed. No path to that product was calculated. This case's series take this value. Its route or site, before it relaxed: at an OH bonded to one Zr, with the proton of a neighbour, an OH bonded to two Zr. In it O126 is bonded to Si145, Zr100 and Zr117; O132 is bonded to H143, Si145 and Zr104; Si145 is bonded to O126, O132, Cl151, Si147 and Cl152. It's the lower of the two in r²SCAN+rVV10, but in RPBE the product of the plain reaction energy lies lower.", "eV": {"r²SCAN+rVV10": -0.96, "HSE06-D3(BJ)": -1.26, "rev-vdW-DF2": -0.8, "RPBE": 0.59}, "agreement": "The slab's 3 methods with dispersion agree on the sign, and span 0.46 eV, or 48% of r²SCAN+rVV10's value. RPBE, without dispersion, has the opposite sign to r²SCAN+rVV10."}, {"quantity": "reaction energy before anything leaves", "definition": "The energy of the path's end less that of the reactants apart.", "eV": {"r²SCAN+rVV10": -1.33, "HSE06-D3(BJ)": -1.52, "rev-vdW-DF2": -1.13, "RPBE": 0.25}}, {"quantity": "desorption energy of what leaves", "definition": "The energy of the products apart less that of the path's end. It includes the surface's relaxation afterwards, and no barrier to it was searched for.", "eV": {"r²SCAN+rVV10": 0.57, "HSE06-D3(BJ)": 0.55, "rev-vdW-DF2": 0.5, "RPBE": -0.06}}], "notes": ["No rate is given, since the barrier or the vibrations that were calculated don't support one.", "HSE06-D3(BJ)'s exact exchange is on VASP's coarser grid (PRECFOCK = Fast). "], "states": {"about": "All of these are r²SCAN+rVV10's, unless a key names another method. An atom's number is its place in the cell, and a bonded neighbour is any atom within about 1.3 times the sum of the covalent radii, which at a saddle can be a mere contact. Energies count from the surface before the step, with any arriving gas far away. An imaginary wavenumber is from DFT's curvature along a direction that the optimiser's model gave, so its size is roughly a lower limit. Stiff vibrations are the harmonic ones above 1300 cm⁻¹, of the atoms around the reacting bonds alone. A slab's gap and edges are those of the whole thin slab at its k-points, surface states and underside included, so they aren't the material's own. Where a molecule has no bound empty level, its LUMO is a state of its box. The dipole is the whole cell's, and is positive where its positive end is on top. Bader's charges are from VASP's smooth valence density, in basins that critic2 found, and in tests lay up to 0.23 e from those of our DFT code (about 6% of Si's, and 10% of H's). Bader's charges are left out where their basins were doubtful, and on a slab with covalent bonds between like atoms, where their signs can mislead. Hirshfeld's are on another scale, and are usually several times smaller. ", "in_order": [{"state": "the surface before the step", "is": "a minimum", "lengths_Å": {"O135–H141": 0.97}, "stiff_vibrations_per_cm": [1654, 2914, 3721], "bonded_neighbours_Å": {"O135": "H141 0.97, H136 1.01, Zr114 2.32", "H141": "O135 0.97"}, "bader_charges_e": {"O135": -1.34, "H141": 0.67}, "hirshfeld_charges_e": {"O135": -0.25, "H141": 0.16}, "gap_eV": {"r²SCAN+rVV10": 4.48, "HSE06-D3(BJ)": 5.58}, "band_edges_from_the_vacuum_eV": {"r²SCAN+rVV10": {"highest_filled": -6.65, "lowest_empty": -2.17}, "HSE06-D3(BJ)": {"highest_filled": -7.37, "lowest_empty": -1.79}}, "dipole_e_Å": -0.01}, {"state": "the arriving gas", "is": "a molecule of Si₂Cl₆", "lengths_Å": {"Si145–Cl150": 2.03}, "bonded_neighbours_Å": {"Si145": "Cl152 2.03, Cl150 2.03, Cl151 2.03, Si147 2.33", "Cl150": "Si145 2.03"}, "hirshfeld_charges_e": {"Si145": 0.26, "Cl150": -0.09}, "homo_lumo_gap_eV": {"r²SCAN+rVV10": 6.09, "HSE06-D3(BJ)": 6.83}}, {"state": "the adsorbed complex", "is": "a minimum off the path, the lowest that was found with the gas whole, which may lie at another site", "lengths_Å": {"Si145–Cl150": 2.04, "Cl150–Zr116": 3.3, "Cl150–O122": 2.96}, "stiff_vibrations_per_cm": [1650, 2930, 3708], "bonded_neighbours_Å": {"Zr116": "O92 2.01, O109 2.06, O95 2.14, O119 2.18, O124 2.18, O122 2.21", "O122": "Zr101 2.07, Zr114 2.13, Zr116 2.21", "Si145": "Cl152 2.03, Cl151 2.04, Cl150 2.04, Si147 2.33", "Cl150": "Si145 2.04"}, "bader_charges_e": {"Zr116": 2.67, "O122": -1.32, "Si145": 2.13, "Cl150": -0.73, "sum over the atoms from the gas": 0.01}, "hirshfeld_charges_e": {"O122": -0.5, "Si145": 0.27, "Cl150": 0.0}, "gap_eV": {"r²SCAN+rVV10": 4.47, "HSE06-D3(BJ)": 5.56}, "dipole_e_Å": 0.06}, {"state": "the path's start", "is": "a minimum", "energy_eV": -1.62, "lengths_Å": {"H141–Cl150": 2.24, "Si145–O135": 1.65, "O135–H141": 1.0, "Si145–Cl150": 3.97}, "stiff_vibrations_per_cm": [3128, 3567], "bonded_neighbours_Å": {"O135": "H141 1.00, Si145 1.65, Zr114 2.48", "H141": "O135 1.00", "Si145": "O135 1.65, Cl152 2.03, Cl151 2.04, Si147 2.34", "Cl150": "Zr117 2.67"}, "hirshfeld_charges_e": {"O135": -0.25, "H141": 0.12, "Si145": 0.34, "Cl150": -0.25}, "gap_eV": {"r²SCAN+rVV10": 4.42, "HSE06-D3(BJ)": 5.42}, "dipole_e_Å": 0.04, "other_bonds_since_the_reactants": "Zr117–Cl150 and O130–H136 formed, and O135–H136 parted"}, {"state": "the saddle", "is": "a saddle", "energy_eV": -1.29, "lengths_Å": {"H141–Cl150": 1.34, "Si145–O135": 1.59, "O135–H141": 1.71, "Si145–Cl150": 3.66}, "angles_deg": {"O135–H141–Cl150": 167, "Si145–Cl150–H141": 33, "H141–O135–Si145": 105, "Cl150–Si145–O135": 55}, "stiff_vibrations_per_cm": [2120, 3166], "bonded_neighbours_Å": {"O135": "Si145 1.59, Zr114 2.31", "H141": "Cl150 1.34", "Si145": "O135 1.59, Cl152 2.05, Cl151 2.09, Si147 2.36", "Cl150": "H141 1.34"}, "bader_charges_e": {"O135": -1.5, "H141": 0.44, "Si145": 2.42, "Cl150": -0.47}, "hirshfeld_charges_e": {"O135": -0.34, "H141": 0.08, "Si145": 0.32, "Cl150": -0.04}, "gap_eV": {"r²SCAN+rVV10": 4.45, "HSE06-D3(BJ)": 5.55}, "dipole_e_Å": -0.12, "other_bonds_since_the_reactants": "Zr116–Cl151 and O130–H136 formed, and O135–H136 parted"}, {"state": "the path's end", "is": "a minimum", "energy_eV": -1.33, "lengths_Å": {"H141–Cl150": 1.31, "Si145–O135": 1.59, "O135–H141": 2.07, "Si145–Cl150": 3.88}, "stiff_vibrations_per_cm": [2617, 3059], "bonded_neighbours_Å": {"O135": "Si145 1.59, Zr114 2.25", "H141": "Cl150 1.31", "Si145": "O135 1.59, Cl152 2.05, Cl151 2.10, Si147 2.35", "Cl150": "H141 1.31"}, "hirshfeld_charges_e": {"O135": -0.36, "H141": 0.09, "Si145": 0.31, "Cl150": -0.01}, "gap_eV": {"r²SCAN+rVV10": 4.46, "HSE06-D3(BJ)": 5.56}, "dipole_e_Å": -0.2, "other_bonds_since_the_reactants": "Zr116–Cl151 and O130–H136 formed, and O135–H136 parted"}, {"state": "the surface after the step", "is": "a minimum", "lengths_Å": {"Si145–O135": 1.58}, "stiff_vibrations_per_cm": [1308, 2914], "bonded_neighbours_Å": {"O135": "Si145 1.58, Zr114 2.22", "Si145": "O135 1.58, Cl152 2.05, Cl151 2.11, Si147 2.35"}, "hirshfeld_charges_e": {"O135": -0.37, "Si145": 0.32}, "gap_eV": {"r²SCAN+rVV10": 4.45, "HSE06-D3(BJ)": 5.55}, "band_edges_from_the_vacuum_eV": {"r²SCAN+rVV10": {"highest_filled": -6.84, "lowest_empty": -2.4}, "HSE06-D3(BJ)": {"highest_filled": -7.58, "lowest_empty": -2.03}}, "dipole_e_Å": -0.16, "other_bonds_since_the_reactants": "Zr116–Cl151 and O130–H136 formed, and O135–H136 parted"}, {"state": "the leaving gas", "is": "a molecule of HCl", "lengths_Å": {"H141–Cl150": 1.28}, "stiff_vibrations_per_cm": [2972], "bonded_neighbours_Å": {"H141": "Cl150 1.28", "Cl150": "H141 1.28"}, "bader_charges_e": {"H141": 0.29, "Cl150": -0.29}, "hirshfeld_charges_e": {"H141": 0.11, "Cl150": -0.11}, "homo_lumo_gap_eV": {"r²SCAN+rVV10": 7.8, "HSE06-D3(BJ)": 8.31}}]}, "structures": {"about": "Positions in Å of the reacting groups and the atoms that hold them, with the vacuum along +z. The slab is periodic in its plane, so two bonded atoms may be printed a cell apart. The minima and saddles are r²SCAN+rVV10's.", "the path's start": "Zr114 -1.12 7.02 14.98; Zr116 -1.27 3.58 15.21; Zr117 -0.59 11.02 15.35; O135 -0.80 7.42 17.41; H141 -0.87 8.42 17.38; Si145 -1.36 6.72 18.78; Cl146 -1.05 9.19 21.43; Si147 -0.16 7.58 20.60; Cl148 0.11 6.14 22.00; Cl149 1.68 8.13 19.86; Cl150 -1.04 10.58 17.94; Cl151 -0.94 4.73 18.63; Cl152 -3.35 6.99 19.06", "the saddle": "Zr114 -1.12 7.05 15.06; Zr116 -1.26 3.60 15.23; Zr117 -0.58 11.02 15.22; O135 -0.70 7.05 17.33; H141 -0.78 8.69 17.82; Si145 -1.37 6.23 18.52; Cl146 -1.16 7.89 21.76; Si147 -0.19 6.60 20.53; Cl148 0.15 4.87 21.53; Cl149 1.64 7.42 20.06; Cl150 -0.92 9.86 18.48; Cl151 -1.29 4.15 18.26; Cl152 -3.33 6.70 18.88", "the path's end": "Zr114 -1.12 7.04 15.08; Zr116 -1.26 3.59 15.22; Zr117 -0.59 11.01 15.21; O135 -0.69 6.98 17.29; H141 -0.75 9.00 17.76; Si145 -1.35 6.21 18.51; Cl146 -1.10 7.76 21.79; Si147 -0.09 6.59 20.46; Cl148 0.44 4.85 21.38; Cl149 1.63 7.58 19.94; Cl150 -1.03 10.07 18.46; Cl151 -1.37 4.12 18.27; Cl152 -3.29 6.74 18.91"}, "notes_on_the_results": {"doubts": ["At the path's start Si145–Cl150 parted already. No saddle was located for that, and one may lie higher.", "By the path's start, O135–H136 parted too. The equation doesn't show that, and the energies include it.", "The barrier counts from a well 0.97 eV below the whole adsorbed gas, in which a ligand has passed to the surface (Zr117–Cl150 formed). It isn't that of a direct exchange."]}, "run_times": ["search for the step's paths with the learned potential PET-MAD and D3(BJ) (152 atoms): 13,764 s on 16 vCPUs (AMD EPYC).", "first guesses at the step's saddles with the learned potential PET-MAD and D3(BJ) (152 atoms): 686 s on 16 vCPUs (AMD EPYC).", "searches for saddles and their ends with a learned potential, and not DFT, 3 runs (152 atoms): 33 to 591 s each on one shared H100.", "turning groups about their bonds, with no energies: 4 s on 4 vCPUs (AMD EPYC).", "relaxations with a learned potential, and not DFT, 2 runs (150 to 152 atoms): 30 to 42 s each on one shared H100.", "checks of the proposed structures with the learned potential PET-MAD and D3(BJ), 2 runs (152 atoms): 47 to 601 s each on 8 vCPUs (AMD EPYC, Intel Xeon).", "r²SCAN+rVV10 relaxation in VASP, with the learned potential PET-MAD choosing the steps, 10 runs (144 to 152 atoms): 605 to 2,003 s each on 32 vCPUs (AMD EPYC, Intel Xeon).", "r²SCAN+rVV10 single point in VASP, after a rough start in RPBE, 13 runs (144 to 152 atoms): 404 to 1,095 s each on 32 vCPUs (AMD EPYC, Intel Xeon).", "r²SCAN+rVV10 relaxation of a molecule in VASP, with the learned potential PET-MAD choosing the steps, 2 runs (2 to 8 atoms): 154 to 668 s each on 8 vCPUs (AMD EPYC).", "r²SCAN+rVV10 single point of a molecule in VASP, after a rough start in RPBE, 2 runs (2 to 8 atoms): 76 to 175 s each on 8 vCPUs (AMD EPYC, Intel Xeon).", "r²SCAN+rVV10 search for saddles and their ends in VASP, with the learned potential PET-MAD choosing the steps, 3 runs (152 atoms): 13,017 to 38,708 s each on 32 vCPUs (AMD EPYC).", "search for the lowest product with the learned potential PET-MAD and D3(BJ) (152 atoms): 865 s on 16 vCPUs (AMD EPYC).", "relaxations with the learned potential PET-MAD and D3(BJ) (150 atoms): 192 s on 16 vCPUs (AMD EPYC).", "rev-vdW-DF2 single point in VASP, after a rough start in RPBE, 7 runs (144 to 152 atoms): 375 to 486 s each on 16 vCPUs (AMD EPYC, Intel Xeon).", "RPBE single point in VASP, after a rough start in RPBE, 7 runs (144 to 152 atoms): 318 to 496 s each on 16 vCPUs (AMD EPYC, Intel Xeon).", "HSE06-D3(BJ) single point in VASP, after a rough start in RPBE, 7 runs (144 to 152 atoms): 1,191 to 1,531 s each on 32 vCPUs (AMD EPYC, Intel Xeon).", "rev-vdW-DF2 single point of a molecule in VASP, after a rough start in RPBE, 2 runs (2 to 8 atoms): 33 to 82 s each on 8 vCPUs (AMD EPYC).", "RPBE single point of a molecule in VASP, after a rough start in RPBE, 2 runs (2 to 8 atoms): 21 to 45 s each on 8 vCPUs (AMD EPYC).", "HSE06-D3(BJ) single point of a molecule in VASP, after a rough start in RPBE, 2 runs (2 to 8 atoms): 30 to 70 s each on 8 vCPUs (AMD EPYC).", "r²SCAN+rVV10 force constants by finite differences in VASP, 6 runs (144 to 152 atoms): 2,903 to 10,867 s each on 32 vCPUs (AMD EPYC, Intel Xeon).", "r²SCAN+rVV10 force constants by finite differences in VASP, 2 runs (2 to 8 atoms): 278 to 2,089 s each on 8 vCPUs (AMD EPYC)."]}